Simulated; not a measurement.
{"material": "amorphous Sb₂₁Si₁₅Te₆₄", "nominal_atomic_percent": {"Sb": 21.0, "Si": 15.0, "Te": 64.0}, "how_its_cells_were_made": "A learned potential (a NEP) cooled 6 melts of about 100 atoms (starting temperature 1200 K) at 0.7 K/ps, under 0.3 GPa, and another, PET-MAD, annealed them. VASP, in r²SCAN+rVV10 without spin, then relaxed each glass's atoms and volume at 0 K. The melts were cooled under a load, which was chosen to bring six trial glasses near their measured densities. So fast a quench leaves more disorder than a real glass has, and the composition may really crystallise or unmix.", "cells": 6, "density": {"method": "The volume that VASP's r²SCAN+rVV10 gave after the learned potential's quench.", "known_error": "It was about 4% under the measured density in 32 chalcogenide glasses and films.", "g_per_cm3": 5.18}, "thermal_conductivity": {"method": "Calculated by the harmonic theory of Allen and Feldman, in r²SCAN+rVV10 without spin, by our plane-wave PAW DFT code. That relaxed each cell's atoms again at its volume, to 0.003 eV/Å, and found its force constants by perturbation theory, at 300 eV and Γ. They were interpolated to 4×4×4 wavevectors, with the long-ranged forces of the Born charges. Those forces are left out in cell 2, where the filled and empty levels at that k-point, which may be a defect's, lie within 0.5 eV, and the levels there are smeared by 0.05 eV. A mode's diffusivity sums its couplings to the others by the heat flux, and we gave that sum's delta function a Gaussian's standard deviation of 0.28 to 0.31 meV, which is four spacings of the lower half of the modes. The modes have Bose–Einstein statistics, and the structure is frozen at every temperature. Anharmonicity, the long free paths of sound waves, any electrons' heat and a film's interfaces are left out.", "known_error": "It usually reads low, and it failed its check on changes. For about 35 chalcogenide glasses and films at room temperature, it gave a median of about 0.75 of the measured value, and 0.6 to 1.15 for eight in ten. Most bulk selenides read about 0.7, as did Ge₂Sb₂Te₅, the best-measured film, while one laboratory's films and two Te-rich glasses mostly read high. It followed the changes among bulk Ge–Ga–Se glasses, but among like tellurides it did worse than assuming none. Other temperatures are unchecked, and many such glasses soften or crystallise below 600 K.", "numerical_tests": "In tests on about ten chalcogenide cells, another k-point moved the value at 300 K by up to 4%, and the recommended 500 eV by about 1% at most. Leaving out the Born charges' forces lowered it by 2 to 6%. VASP's force constants, with our own sum, gave 7% more in one cell. Twice the atoms moved GeSe₂'s by −1 ± 3%.", "cautions": ["Some of these results are doubtful; see the notes after them."], "at_300_k_w_per_m_k": 0.126, "its_standard_error_over_the_cells": 0.002, "by_cell_at_300_k_w_per_m_k": {"1": 0.134, "2": 0.121, "3": 0.118, "4": 0.126, "5": 0.127, "6": 0.13}, "thermal_diffusivity_at_300_k_mm2_per_s": 0.114, "by_temperature_w_per_m_k": {"100 K": 0.118, "150 K": 0.123, "200 K": 0.125, "250 K": 0.125, "300 K": 0.126, "400 K": 0.127, "500 K": 0.127, "600 K": 0.127}, "notes_on_the_results": {"cautions": ["In cell 3, some interpolated modes away from Γ are imaginary, and are left out."]}}, "minimum_thermal_conductivity": {"method": "Cahill and Pohl's formula, for comparison, with the speeds of sound from Voigt's averages of VASP's r²SCAN+rVV10 elastic constants. For those a learned potential proposed how the ions follow a strain.", "known_error": "It reads high. For about 35 chalcogenides, the value at 300 K was a median 1.3 times the measured one, and 1.1 to 2.1 for eight in ten. Such cells' Young's moduli average about 14% under the measured ones, so the speeds are probably a little low.", "longitudinal_and_transverse_speeds_km_per_s": [2.2, 1.18], "at_300_k_w_per_m_k": 0.23, "at_high_temperature_w_per_m_k": 0.23}, "thermodynamics": {"method": "Our harmonic sums over the same r²SCAN+rVV10 modes of our DFT code, at constant volume.", "known_error": "They weren't checked against measurements. They leave out anharmonicity, expansion, the glass transition and the configurational entropy.", "heat_capacity_j_per_g_k": {"100 K": 0.17, "150 K": 0.192, "200 K": 0.203, "250 K": 0.21, "300 K": 0.214, "400 K": 0.218, "500 K": 0.22, "600 K": 0.221}, "vibrational_entropy_at_300_k_j_per_k_and_mole_of_atoms": 46.4, "zero_point_energy_mev_per_atom": 23.1}, "vibrations": {"method": "Our sums over the same harmonic r²SCAN+rVV10 modes and Allen–Feldman diffusivities of our DFT code, with the cells pooled. A participation ratio is 1 where all atoms share a mode's energy equally.", "known_error": "They weren't checked against measurements. In four cells of various glasses, VASP's wavenumbers agreed within about 5 cm⁻¹ (root mean square). So small a cell describes the lowest band poorly, and overstates a localised mode's participation ratio.", "columns": ["per cent of the modes", "their mean diffusivity in mm²/s", "per cent of the conductivity at 300 K", "their mean participation ratio at Γ", "per cent of the infrared intensity at Γ, by the Born charges of cells 1, 3, 4, 5 and 6"], "by_wavenumber_per_cm": {"0 to 50": [23.3, 0.26, 55.6, 0.43, 6.5], "50 to 100": [32.2, 0.117, 34.2, 0.38, 17.1], "100 to 150": [18.6, 0.043, 7.1, 0.19, 25.4], "150 to 200": [11.1, 0.022, 2.2, 0.12, 7.9], "200 to 250": [0.7, 0.0, 0.0, 0.04, 0.9], "250 to 300": [0.9, 0.001, 0.0, 0.03, 1.5], "300 to 350": [6.6, 0.011, 0.5, 0.04, 24.2], "350 to 400": [5.9, 0.012, 0.5, 0.04, 16.2], "400 to 450": [0.3, 0.0, 0.0, 0.03, 0.2], "450 to 500": [0.6, 0.0, 0.0, 0.03, 0.1], "500 to 550": [0.1, 0.0, 0.0, 0.02, 0.0]}}, "dielectric_response": {"method": "Perturbation theory in r²SCAN+rVV10 by our DFT code, on one shifted k-point, with the ions' part from the harmonic modes at Γ. One soft mode can dominate that part in a cell, so these are medians over cells 1, 3, 4, 5 and 6.", "known_error": "These weren't checked against measurements, and defect levels in a quenched cell's gap can inflate them. In 99 chalcogenide cells the electronic constant was a median 6% above that of a method in VASP, and the static one 9%. In cells 1, 3, 4, 5 and 6, the program warned that the k-points may be too few for this response.", "electronic_dielectric_constant": 13.7, "static_dielectric_constant": 32.3, "mean_born_charges_e": {"Sb": 3.1, "Si": 2.06, "Te": -1.5}}, "run_times": ["r²SCAN+rVV10 relaxation, perturbation theory with a field and Allen–Feldman sums in our DFT code, 5 runs (97 to 103 atoms): 1,050 to 3,033 s each on 16 vCPUs (AMD EPYC).", "r²SCAN+rVV10 relaxation, perturbation theory and Allen–Feldman sums in our DFT code (103 atoms): 3,495 s on 16 vCPUs (AMD EPYC)."]}